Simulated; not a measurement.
{"formula": "WMoSe4", "space_group": "Cmm2", "property": "electronic permittivity and Born charges", "method": {"name": "HSE06 perturbation theory, with the ions held, on the structure from r²SCAN+rVV10", "program": "dft", "known_error": "In our tests of HSE06 on 19 crystals without moments, the electronic permittivity was typically 2% from the measured one, and at worst 35% too low."}, "notes": ["Those differ slightly, which adds to the error of any difference between the runs, and can by itself fail a check.", "The indices and the reflectance, at normal incidence, hold well below the gap and above the vibrations, and the polarisability is by Clausius and Mossotti's relation. A single permittivity is a mean over directions, and the single index and the reflectance follow from the mean electronic permittivity. The principal indices are listed lowest first, and the birefringence is their spread.", "Tensors have x along a and y in the plane of a and b, and a Born tensor is that of the atom at its site's listed position, with a row for each direction of the field. An element's sites are numbered in the structure's order.", "The structure's stability wasn't tested in HSE06.", "The values leave out spin–orbit coupling."], "caution": "Some of these results are doubtful; see the notes after them.", "values": {"electronic_permittivity": 11.7, "refractive_index": 3.42, "principal_refractive_indices": [2.42, 3.799, 3.834], "birefringence": 1.413, "reflectance_below_the_gap": 0.299, "electronic_polarisability_Å3_per_formula_unit": 23.5, "electronic_permittivity_tensor": [[14.7, 0, 0], [0, 5.86, 0], [0, 0, 14.4]], "born_charges_e": [{"site": "W", "mean": -0.81, "tensor": [[-1.16, 0, 0], [0, -0.42, 0], [0, 0, -0.85]]}, {"site": "Mo", "mean": -1.58, "tensor": [[-1.82, 0, 0], [0, -0.83, 0], [0, 0, -2.09]]}, {"site": "Se1", "mean": 0.67, "tensor": [[0.83, 0, 0], [0, 0.31, -0.01], [0, -0.03, 0.86]]}, {"site": "Se2", "mean": 0.53, "tensor": [[0.66, 0, 0], [0, 0.31, -0.05], [0, 0.03, 0.61]]}]}, "structure": {"cell": {"a": 3.311, "b": 13.329, "c": 5.713}, "sites": [["W", "2a", 0, 0, 0], ["Mo", "2b", 0, 0.5, 0.4978], ["Se", "4e", 0, 0.1247, 0.3323], ["Se", "4e", 0, 0.3756, 0.8327]], "relaxed_in": "r²SCAN+rVV10", "starting_structure": "a calculated one from the Open Quantum Materials Database"}, "ground_state": {"method": "r²SCAN+rVV10", "program": "dft", "energy_above_hull_meV_per_atom": 6, "magnetic_order": "none"}, "notes_on_the_results": {"notes": ["The field's k-mesh was a little too coarse. So HSE06's response is corrected by two thirds of the change that r²SCAN shows from that mesh to a converged one, since HSE06's electronic permittivity changed by about that share in our tests. Uncorrected, the mean electronic permittivity is 11.62.", "Light that passes straight through the layers has indices of 3.799 and 3.834, which differ by 0.034.", "Where the gap without exact exchange is narrow or closed, as it is here, HSE06's electronic permittivity can be far off.", "The remaining notes are on the crystal's structure and ground state.", "In a separate calculation of its elastic constants at 0 K, a strain lowered the structure's energy, so it came out mechanically unstable. These values are for it undistorted.", "Another structure of this formula, one from the Materials Project in space group P-6m2, lies 5 meV per atom below the crystal.", "At its size, the gap in r²SCAN+rVV10 is typically 20 to 40% too narrow, by our tests, and can be under half the real one."]}, "run_times": {"this_property": ["HSE06 single point (6 atoms, 40 k-points): 9 s on 16 vCPUs (AMD EPYC).", "HSE06 DFPT permittivity and Born charges with their ground state (6 atoms, 40 k-points): 5.7 min on 16 vCPUs (AMD EPYC).", "HSE06 DFPT permittivity and Born charges with their ground state (6 atoms, 162 k-points): 14 min on 32 vCPUs (AMD EPYC).", "r²SCAN DFPT permittivity and Born charges with their ground state (6 atoms, 40 k-points): 76 s on 4 vCPUs (AMD EPYC).", "r²SCAN DFPT permittivity and Born charges with their ground state (6 atoms, 162 k-points): 95 s on 16 vCPUs (AMD EPYC).", "r²SCAN DFPT permittivity and Born charges with their ground state (6 atoms, 144 k-points, 144-point k-mesh for the density and further k-points of its own for the field's response): 24 s on 16 vCPUs (AMD EPYC).", "Together these used 9.5 vCPU-hours."]}}